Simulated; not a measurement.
{"formula": "InGaHfCl6", "space_group": "P312", "property": "spin–orbit splittings at the band edges", "method": {"name": "r²SCAN with spin–orbit coupling", "program": "dft", "known_error": "In our tests on 11 semiconductors with no atom heavier than tellurium, r²SCAN's split-off energies were typically 5% under the measured ones (in Carrier and Wei, arXiv:cond-mat/0403409), while its gaps are usually too narrow, and its spin splittings have had only one test against measurement (Sakano et al., arXiv:1205.3005)."}, "notes": ["The bands, and so the gap, were made self-consistent with spin–orbit coupling, with no atom moved.", "Coordinates of k are in the reciprocal axes of the conventional cell.", "The remaining notes are on the crystal's structure and ground state.", "The gap of a halide in r²SCAN+rVV10 is typically 25 to 35% too narrow, by our tests."], "values": {"r²SCAN_gap_without_the_coupling_eV": 2.97, "r²SCAN_gap_with_the_coupling_eV": 2.87, "valence_top_at": "near k = (0, 0, 0.08)", "conduction_bottom_at": "near k = (0.67, −0.33, 0.4)", "valence_spin_splitting_meV": 8, "valence_spin_splitting_coefficient_α_eV_Å": "under 0.05", "conduction_spin_splitting_meV": 140}, "structure": {"cell": {"a": 7.192, "c": 6.121}, "sites": [["In", "1a", 0, 0, 0], ["Ga", "1d", "1/3", "2/3", 0.5], ["Hf", "1f", "2/3", "1/3", 0.5], ["Cl", "6l", 0.3927, 0.0488, 0.7309]], "relaxed_in": "r²SCAN+rVV10", "starting_structure": "a calculated one from the Alexandria database"}, "ground_state": {"method": "r²SCAN+rVV10", "program": "dft", "energy_above_hull_meV_per_atom": 71, "magnetic_order": "none"}, "notes_on_the_results": {"notes": ["Without the coupling, neither edge is a threefold level that lies clear of the other bands, so no split-off energy is given.", "Spins at the valence edge: the band's two branches lie 8.1 meV apart. The edge lies 0.085 Å⁻¹ from Γ, where time reversal makes them meet, and 2.5 meV higher than the band there. Near Γ they have no splitting that is linear in k, or one with a coefficient under 0.05 eV Å. The fit gives about 0.048, which is too small to be resolved here.", "Spins at the conduction edge: the band's two branches lie 143 meV apart, with their spins along [0 0 1]. The edge is a valley away from the k-points at which time reversal makes them meet, so it has no linear coefficient. Of such points the band comes nearest to the edge at L, 111 meV higher, near which its branches part by 2αk, with α of 0.34 eV Å along [0 3 2] and 0.15 across it."]}, "run_times": {"this_property": ["r²SCAN single point, 2 runs (9 atoms): 6 s (4×4×4 k-mesh) and 8 s (150 k-points) on 4 vCPUs (AMD EPYC).", "r²SCAN single point with band energies, 2 runs (9 atoms, 4×4×4 k-mesh): 8 s (bands at 27 k-points) and 20 s (bands at 49 k-points) on 4 vCPUs.", "r²SCAN+SOC single point with band energies (9 atoms, 4×4×4 k-mesh, with a search for the band edges over many further k-points): 14 s on 16 vCPUs (AMD EPYC).", "Together these used 6.5 vCPU-minutes."]}}